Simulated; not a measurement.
{"formula": "Mn2(SO4)(OH)2", "space_group": "C2/c", "property": "lattice thermal conductivity", "of": {"temperature_K": 600}, "method": {"name": "the phonons' Boltzmann equation with three-phonon, four-phonon and isotope scattering but none by spins, and wave-like tunnelling between branches, on forces from r²SCAN+U", "program": "The DFT code, phono3py 4.13 and FourPhonon 1.3, with our own scripts for the force constants", "known_error": "In our tests near 300 K, some in PBEsol, crystals that were too anharmonic for this method or had imaginary modes came out at 0.3 to 4 times the measured value."}, "notes": ["The forces are those of the antiferromagnetic state that was calculated, at 0 K. Heat that the spins carry is left out, and so is their scattering of phonons. That scattering would lower the lattice's part, above all where the spins are disordered. In our test at 300 K, MnF₂, MnO and MnTe, and NiO and Fe₂O₃ with a U, came out at 0.7 to 1.4 times their measured conductivities, but Cr₂O₃ at 3.4 times.", "An element's sites are numbered in the order in which the structure lists them.", "Wavevectors q are in the reciprocal axes of the conventional cell.", "The remaining notes are on the crystal's structure and ground state.", "In our tests on oxides of divalent Mn or Ni, the gap in r²SCAN with a U was mostly too narrow, by up to 1.8 eV.", "r²SCAN+U can choose the wrong magnetic order, or give one to a crystal that really has none."], "caution": "Some of these results are doubtful; see the notes after them.", "structure": {"cell": {"a": 11.275, "b": 7.486, "c": 6.138, "beta": 115.2}, "sites": [["Mn", "8f", 0.2509, 0.0975, 0.3187], ["H", "8f", 0.0921, 0.3619, 0.1959], ["S", "4e", 0, 0.8136, 0.25], ["O", "8f", 0.0482, 0.2981, 0.6066], ["O", "8f", 0.1092, 0.0712, 0.9149], ["O", "8f", 0.1855, 0.3668, 0.298]], "relaxed_in": "r²SCAN+U (U = 1.7 eV on Mn)", "starting_structure": "a measured one from the Crystallography Open Database"}, "values": {"conductivity_W_per_m_K": null}, "ground_state": {"method": "r²SCAN+U", "program": "dft", "energy_above_hull_meV_per_atom": 0, "magnetic_order": "antiferromagnetic"}, "notes_on_the_results": {"notes": ["The conductivity isn't settled, since the calculation gives its phonons a mean width of 14.2% of their frequencies, which is too wide for the method, whose limit is 8%. That width may be the method's error, since the crystal has stiff bonds, with phonons up to 3677 cm⁻¹, and where such bonds swing, as in a molecular ion, this method can overstate four-phonon scattering. Without four-phonon scattering, whose calculated rates are unsure once they are so high, the mean width would be 4.5%. The fitted force constants give no imaginary phonon.", "The solution itself came to 1.53 W/(m K), as a mean over directions. That and the figures below may be far off, and count as no values. In our tests, crystals that were too anharmonic mostly came out at 0.4 to 0.9 times their measured conductivities, but CuI at 4 times. The force constants were fitted to the forces in 36 randomly displaced supercells, with Born charges found by perturbation theory with PBEsol+U, on the crystal as relaxed in that, with a U of 3.9 eV on Mn.", "By direction, the solution came to 1.63 W/(m K) along a, 1.39 along b and 1.32 along c, and its principal values are 1.26, 1.39 and 1.94. The lowest lies 17° from c.", "The heat capacity is 3.19 MJ/(m³ K). In displacements as large as classical thermal motion's, the cubic forces are 22% of the harmonic ones. The strongest bonds set that figure, which says little of a loosely held atom. Over all the modes, most of which carry little heat, the phonons' widths are on average 14.2% of their frequencies, and would be 4.5% without four-phonon scattering. Four-phonon collisions make 25% of the scattering of those that carry the heat.", "Half of the heat is carried by phonons below 59 cm⁻¹, and nine tenths below 190, in a spectrum that reaches 3677 and whose widest gap runs from 1182 to 3646. Half is carried by free paths of over 7.7 nm, in modes that hold 0.43% of the heat capacity. Half is carried by phonons that are faster than 2.9 km/s, and half by those that live longer than 2.2 ps. These medians follow whichever modes still carry the heat, so more scattering can raise them.", "By frequency, in steps of 50 cm⁻¹ from zero, the shares of the heat are 43, 36, 7, 5, 2, 1, 1 and 2%, with 4% above 400. By branch, counted from the lowest at each wavevector, the first 6 carry 24, 29, 22, 2, 2 and 1%, and the other 60 together 20%.", "These are the 8 modes with the largest shares of the heat on this mesh of 294 wavevectors, each with its number of equivalent wavevectors, its frequency, speed and lifetime, and their joint share: branch 3 at q = (0, 1/7, 0), ×2, 37 cm⁻¹, 5.6 km/s, 7.7 ps, 4.7%; branch 3 at q = (0, 1/7, 1/7), ×4, 64 cm⁻¹, 5.5 km/s, 3.3 ps, 4.6%; branch 2 at q = (0, 0, 1/7), ×2, 29 cm⁻¹, 3.4 km/s, 14 ps, 4.4%; branch 1 at q = (0, 0, 1/7), ×2, 26 cm⁻¹, 3.2 km/s, 15 ps, 4.4%; branch 2 at q = (0, 1/7, 0), ×2, 23 cm⁻¹, 3.5 km/s, 17 ps, 4.0%; branch 1 at q = (1/3, 1/7, −1/7), ×4, 33 cm⁻¹, 2.8 km/s, 6.0 ps, 2.6%; branch 2 at q = (1/3, 1/7, 0), ×4, 42 cm⁻¹, 3.3 km/s, 4.2 ps, 2.4%; branch 3 at q = (0, 0, 1/7), ×2, 49 cm⁻¹, 5.7 km/s, 2.2 ps, 2.1%. The modes nearest Γ also stand for the longer waves that the mesh misses, so their shares, and those of the lowest frequencies, depend on the mesh. The four-phonon rates are sampled at random, so the lifetime and share of a mode that is scattered mostly that way can be far off.", "It would be 25% higher without four-phonon scattering, the same with one isotope of each element, and the same by relaxation times. Tunnelling between modes gives 49% of it, or 0.75 W/(m K), which is left out of the shares of the heat above. Our own correction for the longest sound waves, which phono3py's mesh samples poorly, gives 9% of the conductivity. In grains of 100 nm, whose walls scatter every phonon, it is 1.43 W/(m K), or 93% as much. That includes 0.75 W/(m K) of tunnelling, which was calculated again with the walls' scattering added to the modes' widths. Of the heat in those grains, tunnelling aside, half is carried below 63 cm⁻¹ and nine tenths below 216, and the lowest three branches carry 72%. With tunnelling, the conductivity within such a grain is 1.57 W/(m K) along a, 1.28 along b and 1.21 along c. Tunnelling isn't calculated again for the mean values without four-phonon scattering and with one isotope of each element, but is held at 0.75 W/(m K).", "By the fitted force constants, the lowest optical mode at Γ is 94 cm⁻¹, with 68% of its kinetic energy on Mn, 20% on O and 11% on S; and the lowest mode of the waves that double the cell, at q = (1, 0, 1/2), is 61 cm⁻¹, with 56% of its kinetic energy on O (37% on O1 and 12% on O3), 29% on Mn and 14% on S. A mode can be low because its atoms are heavy, so these shares needn't show which atom is held most loosely.", "At 600 K its phonons are strongly damped. Heat then also shifts their frequencies, which is left out, and can change the value by a third or more. The widths and the four-phonon share may be too high, and the conductivity too low, since the crystal has stiff bonds, with phonons up to 3677 cm⁻¹, and where such bonds swing, as in a molecular ion, this method can overstate four-phonon scattering. Hydrogen's zero-point motion is large, and its effect on the force constants is left out. In our test, r²SCAN gave LiH 1.5 times its measured conductivity, and NaH 3 times a pressed pellet's.", "A separate calculation of its harmonic spectrum, by frozen waves, found no imaginary mode at its own wavevectors."]}, "run_times": {"this_property": ["Drawing of randomly displaced supercells: 3 s on 4 vCPUs (AMD EPYC).", "r²SCAN+U single point, 40 runs (spin-polarised): from 15 s (132 atoms, 2 k-points) to 2.1 min (220 atoms, 6 k-points) on 16 vCPUs (AMD EPYC), summing to 28 min.", "PBEsol+U single point, 2 runs (44 atoms, spin-polarised): 12 s (24 k-points) and 21 s (90 k-points) on 16 vCPUs (AMD EPYC).", "PBEsol+U relaxation (44 atoms, 24 k-points, spin-polarised, 8 steps): 23 s on 16 vCPUs (AMD EPYC).", "PBEsol+U single point with band energies, 2 runs (44 atoms, 90 k-points, spin-polarised): 21 s (bands at 10 k-points) and 54 s (bands at 74 k-points) on 16 vCPUs (AMD EPYC).", "PBEsol+U DFPT permittivity and Born charges with their ground state (44 atoms, 24 k-points, further k-points of its own for the field's response, spin-polarised): 63 s on 16 vCPUs (AMD EPYC).", "phono3py and FourPhonon, phonon Boltzmann transport with three-phonon scattering and randomly sampled four-phonon processes, after a fit of force constants to given forces (22 atoms, 294 three-phonon q-points): 9.4 min on 16 vCPUs (AMD EPYC).", "Together these used 11 vCPU-hours."]}}